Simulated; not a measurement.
{"formula": "Sr11Al4Sn3", "space_group": "Fm-3m", "property": "a calculation that gave no result", "of": {"calculation": "small strains"}, "method": {"name": "small strains, for the crystal as relaxed in r²SCAN", "program": "The DFT code for the ground state"}, "notes": ["The remaining notes are on the crystal's structure and ground state.", "r²SCAN can give a metal moments that are too large, or that the real one lacks, and can choose the wrong order."], "caution": "The crystal's structure or ground state is in some doubt; see the notes after the results.", "structure": {"cell": {"a": 17.402}, "sites": [["Sr", "4a", 0, 0, 0], ["Sr", "4b", 0.5, 0.5, 0.5], ["Sr", "32f", 0.3711, 0.3711, 0.3711], ["Sr", "48h", 0, 0.1661, 0.1661], ["Al", "32f", 0.1949, 0.1949, 0.1949], ["Sn", "24e", 0.2834, 0, 0]], "relaxed_in": "r²SCAN", "starting_structure": "a calculated one from the Materials Project"}, "ground_state": {"method": "r²SCAN", "program": "dft", "energy_above_hull_meV_per_atom": 11, "magnetic_order": "ferromagnetic", "kind_of_order_is_decided_in_this_method": false}, "notes_on_the_results": {"notes": ["A strained cell's electrons did not reach self-consistency.", "The remaining notes are on the crystal's structure and ground state.", "The magnetic order is undecided, since the lowest states are too close to rank with confidence.", "A distortion to a lower symmetry strains the crystal by up to 0.3% and shifts atoms by up to 0.05 Å, which is averaged out in the structure that is given."]}, "run_times": {"this_calculation": ["r²SCAN relaxation in a fixed cell for the elastic constants, with its SCF unconverged, 9 runs (72 atoms, 4×4×4 k-mesh, spin-polarised): from 44 min to 2.9 h (1 step) on 32 vCPUs (AMD EPYC), summing to 12 h.", "r²SCAN relaxation in a fixed cell for the elastic constants, 3 runs (72 atoms, 4×4×4 k-mesh, spin-polarised): from 97 min to 3.9 h (both of those: 7 steps) on 32 vCPUs (AMD EPYC), summing to 9.4 h.", "Together these used 679 vCPU-hours."]}}